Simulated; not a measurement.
{"formula": "Rh(Se2O5)(SeO4)", "space_group": "Cc", "property": "band gap and magnetic moments under pressure", "method": {"name": "r²SCAN, from cells of slightly less and more volume with the shape and atoms relaxed, at 0 K", "program": "dft", "known_error": "In our tests of r²SCAN on nine mostly stiff crystals without moments, the gap's dE/d ln V was on average 1.0 eV from the measured one and its dE/dP 7 meV per GPa, though a soft crystal's error per GPa can be many times that, and those tests say nothing of a magnet's slopes."}, "notes": ["The remaining notes are on the crystal's structure and ground state.", "r²SCAN can choose the wrong magnetic order, or give one to a crystal that really has none."], "caution": "Some of these results are doubtful; see the notes after them.", "structure": {"cell": {"a": 13.481, "b": 6.633, "c": 9.297, "beta": 119.03}, "sites": [["Rh", "4a", 0, 0.2031, 0], ["Se", "4a", 0.1043, 0.4531, 0.7882], ["Se", "4a", 0.2592, 0.0274, 0.2963], ["Se", "4a", 0.3675, 0.3802, 0.719], ["O", "4a", 0.018, 0.2806, 0.8017], ["O", "4a", 0.0233, 0.4781, 0.0833], ["O", "4a", 0.1427, 0.3647, 0.418], ["O", "4a", 0.1655, 0.1216, 0.1097], ["O", "4a", 0.2116, 0.3357, 0.7927], ["O", "4a", 0.3373, 0.2436, 0.3575], ["O", "4a", 0.3513, 0.1085, 0.732], ["O", "4a", 0.4554, 0.4245, 0.9252], ["O", "4a", 0.4824, 0.3728, 0.6883]], "relaxed_in": "r²SCAN", "starting_structure": "a calculated one from the Alexandria database"}, "values": {"gap_slope_with_pressure_meV_per_GPa": 5.8, "gap_slope_with_log_volume_eV": -0.3, "least_direct_gap_slope_with_log_volume_eV": -0.13, "log_moment_slope_with_log_volume": 0.08, "hydrostatic_bulk_modulus_GPa": 52.2}, "ground_state": {"method": "r²SCAN", "program": "dft", "energy_above_hull_meV_per_atom": 82, "band_gap_eV": 0.3, "magnetic_order": "ferromagnetic"}, "notes_on_the_results": {"notes": ["With 1% less and more volume (steps of 0.01 in ln V), and the shape and atoms relaxed, in the same magnetic order, the pressure changes by +0.53 and −0.51 GPa, which is a bulk modulus of 52.2 GPa. Each 1% of volume changes a by 0.20%, b by 0.25% and c by 0.55%, and the angles too.", "The r²SCAN gap changes by +3 meV when squeezed and by −3 meV when stretched, so dE/d ln V is −0.30 eV and dE/dP is 5.8 meV per GPa.", "The least direct gap changes by +1 meV when squeezed and by −1 meV when stretched, so its dE/d ln V is −0.13 eV and its dE/dP is 2.5 meV per GPa.", "The integral of the spin density's size, which is 0.08 μB per atom, changes by −0.07% when squeezed and by +0.08% when stretched, so d ln m/d ln V is 0.08. The net moment doesn't change.", "A slope of under 1 eV in the volume is within the method's error, so even its sign is unsure.", "The remaining notes are on the crystal's structure and ground state.", "Without a U, the gap in r²SCAN of a compound with moments on an open d shell can be several times too narrow.", "The ground state leaves out spin–orbit coupling, which is strong on Rh, and can change or remove the moments, and with them the order and any gap."]}, "run_times": {"this_property": ["r²SCAN relaxation in a fixed cell, 7 runs (26 atoms, 108 k-points, spin-polarised): from 60 s (5 steps) to 5.8 min (9 steps) on 16 vCPUs, summing to 22 min.", "r²SCAN single point with band energies, 3 runs (26 atoms, 108 k-points, bands at 110 k-points, spin-polarised): 41 to 44 s each on 16 vCPUs (AMD EPYC), summing to 2.1 min.", "Together these used 6.5 vCPU-hours."]}}